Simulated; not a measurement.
{"formula": "Li2CdRuF8", "space_group": "Cmmm", "property": "effective masses", "method": {"name": "r²SCAN without spin–orbit coupling or phonons, as the bare bands' conductivity masses, averaged over each edge's carriers at 300 K", "program": "Our DFT code and BoltzTraP2 26.3.1"}, "notes": ["A carrier's mass is the harmonic mean over directions.", "The distance to the next band is the least at one k-point, among the states within 0.1 eV of the edge.", "The moments are held in their order, which a real crystal may have lost at 300 K. Another order, even of nearly the same energy, can halve or double a heavy mass.", "Values are capped at 50 mₑ. A heavier mass is only rough, and the interpolation's noise can make it far too light.", "The remaining notes are on the crystal's structure and ground state.", "r²SCAN can choose the wrong magnetic order, or give one to a crystal that really has none."], "caution": "Some of these results are doubtful; see the notes after them.", "values": {"electron_mass_mₑ": "over 50", "electron_masses_by_direction_mₑ": {"along b": 40, "along c": "over 50", "along a": "over 50"}, "electron_density_of_states_mass_mₑ": 29, "effective_density_of_conduction_states_at_300_K_per_cm3": 4e+21, "distance_to_the_next_conduction_band_of_its_spin_eV": 0.09, "hole_mass_mₑ": "over 50", "hole_masses_by_direction_mₑ": {"along b": 24, "along c": "over 50", "along a": "over 50"}, "hole_density_of_states_mass_mₑ": 27, "effective_density_of_valence_states_at_300_K_per_cm3": 3.5e+21, "distance_to_the_next_valence_band_of_its_spin_eV": 0.68}, "structure": {"cell": {"a": 6.393, "b": 6.746, "c": 6.751}, "sites": [["Li", "4k", 0, 0, 0.2131], ["Cd", "2b", 0.5, 0, 0], ["Ru", "2c", 0.5, 0, 0.5], ["F", "4i", 0, 0.1866, 0], ["F", "4j", 0, 0.2229, 0.5], ["F", "8o", 0.2961, 0, 0.2835]], "relaxed_in": "r²SCAN", "starting_structure": "a calculated one from the Alexandria database"}, "ground_state": {"method": "r²SCAN", "program": "our DFT code", "energy_above_hull_meV_per_atom": 51, "magnetic_order": "antiferromagnetic"}, "repeats": [{"of": "a calculation of effective masses", "report": ["Carrier masses, on the structure that our DFT code relaxed, by BoltzTraP2 on VASP's bands in r²SCAN without spin–orbit coupling, whose gap is 1.09 eV. They are averaged over the carriers in all of a band edge's valleys at 300 K, with one relaxation time.", "Electrons: 40.5 mₑ along b, 1500 along c and 2600 along a, with a harmonic mean of 120. Their density-of-states mass, with all bands and valleys, is 29.3 mₑ. At the edge's own wavevector, the next band of its spin lies 0.10 eV higher. Among the states within 0.1 eV of the edge, that vertical distance falls to about 0.09 eV.", "Holes: 23.1 mₑ along b, 440 along c and 1800 along a, with a harmonic mean of 65. Their density-of-states mass, with all bands and valleys, is 26.8 mₑ. At the edge's own wavevector, the next band of its spin lies 0.69 eV lower. Among the states within 0.1 eV of the edge, that vertical distance falls to about 0.67 eV.", "A mass over 50 mₑ is only rough, and the interpolation's noise can make it far too light.", "The magnetic cell is twice as large as the crystal's primitive cell. That folds the bands, so the next band can be the same one, brought from another wavevector.", "Each run chooses its own uniform k-mesh, which here has 200 points, so part of any difference from another run may be the mesh's."], "run_times": {"this_calculation": ["BoltzTraP2, band interpolation and Boltzmann transport (24 atoms, 6 bands, 40 irreducible k-points): 3 s on 4 vCPUs (AMD EPYC)."]}}], "notes_on_the_results": {"notes": ["Electrons: 40.4 mₑ along b, 1500 along c and 2600 along a, with a harmonic mean of 120. Their density-of-states mass, with all bands and valleys, is 29.2 mₑ. At the edge's own wavevector, the next band of its spin lies 0.10 eV higher. Among the states within 0.1 eV of the edge, that vertical distance falls to about 0.09 eV.", "Holes: 24.0 mₑ along b, 450 along c and 1800 along a, with a harmonic mean of 67. Their density-of-states mass, with all bands and valleys, is 27.1 mₑ. At the edge's own wavevector, the next band of its spin lies 0.70 eV lower. Among the states within 0.1 eV of the edge, that vertical distance falls to about 0.68 eV.", "The gap of these bands, 1.08 eV, is well under HSE06's, 2.92, so their edges may be other states than the real ones, or have other shapes.", "The magnetic cell is twice as large as the crystal's primitive cell. That folds the bands, so the next band can be the same one, brought from another wavevector.", "The remaining notes are on the crystal's structure and ground state.", "Without a U, the gap in r²SCAN of a compound with moments on an open d shell can be several times too narrow.", "The ground state leaves out spin–orbit coupling, which is strong on Ru, and can change or remove the moments, and with them the order and any gap."], "on_the_method": {"known_error": "We have no test on magnets or on bands as narrow as its electrons' and holes', whose masses depend strongly on the functional, and whose real carriers often hop as small polarons."}}, "run_times": {"this_property": ["Our DFT code, r²SCAN single point with band energies, 5 runs (24 atoms, 128 k-points, spin-polarised): from 15 s (bands at 2 k-points) to 2.0 min (bands at 320 k-points) on 16 vCPUs (Intel Xeon), summing to 5.0 min.", "BoltzTraP2, band interpolation and Boltzmann transport (24 atoms, 6 bands, 40 irreducible k-points): 3 s on 4 vCPUs (Intel Xeon).", "Together these used 80 vCPU-minutes."]}}